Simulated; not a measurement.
{"material": "amorphous SiO₂/largely crystalline HfO₂ with an oxide layer of 50% Dy and 50% P", "family": "dipole layers between amorphous silica and largely crystalline hafnia", "design": {"dopant": "Dy", "codopant": "P", "share": 50}, "added_cations_1e14_per_cm2": {"Dy": 3.63, "P": 3.63}, "method": "Learned potentials made this structure. NEP89 quenched the two films, and PET-MAD relaxed them, and then, with every mass set to 25 u, melted the middle of the stack at 5000 K, held it at 3200 K for 4.5 ps, cooled it to 1400 K in 9 ps and then to 100 K, and relaxed it. r²SCAN in our DFT code at 500 eV (PAW, Γ point, dipole correction) then relaxed it for up to 12 steps, towards 0.12 eV/Å. Atoms tagged 0 stayed where the potentials put them, and those tagged 2 moved as one body. The undoped stacks' and crystalline oxides' values were calculated beforehand in our DFT code, with the same PAW files. A threshold shift is the vacuum step of a blank, which is the same stack with a layer of HfO₂, less this stack's. The learned potential is poor for open 4f shells, so it melted Y in place of Dy, and only the DFT relaxation tells the two apart. There Dy is trivalent, with its 4f electrons held in the core, so their levels are left out of the gap. In trials with P alone, no chain of bonds joined the silica to the hafnia in 3 of 16 cells. The shift of such a cell is that of two separate faces with the oxide between them, and not of a bonded gate stack.", "check_against_measurements": "This method missed its check: for six elements, differences between mean shifts were 0.32 V off, where 0.25 was allowed and predicting no change gives 0.44. That supports a large change's direction, and not its size. The other quantities are unchecked. Measured with Dy alone, in other stacks: about −0.25 V from a 1 nm cap, of which an unknown share reached the interface (Van Elshocht et al., Journal of Vacuum Science and Technology B 27, 209, 2009). No measured shift was compared for P.", "limits": "There is no silicon channel, gate metal or fixed charge, and the layer was put at the interface by hand. The potentials have no explicit long-range electrostatics. PET-MAD's energies favour large dipoles more than r²SCAN's do, so it probably exaggerates differences between layers. The slab's free faces can set its gap. The melt's height is fixed by an assumed volume for each oxide, which the added thickness mostly repeats.", "note": "This is one small glass. Its step scatters from glass to glass by 0.6 to 1.2 V, depending on the layer, so only the mean of many is a prediction. A state's shares are as our DFT code divides it among the atoms, and another division would give other shares.", "caution": "Some of these results are doubtful; see the notes after them.", "zero_of_the_shifts": "The blank only adds HfO₂ to HfO₂, which should shift nothing, yet its vacuum step lies 0.26 ± 0.05 V from that of the stack with no layer, for an unknown cause. So the zero of these shifts is unsure by about that much, and those from the blank were mostly more negative than the measured ones. This layer's mean shift is negative from the blank and positive from the stack with no layer, so the calculation doesn't show which way it moves a threshold.", "threshold_shift_of_all_cells_V": {"mean": -0.204, "standard_error": 0.08, "cells": 128, "mean_from_the_stack_with_no_layer": 0.061}, "r2SCAN": {"vacuum_step_hafnia_less_silica_eV": -1.163, "slab_gap_eV": 4.603, "highest_filled_state_shares": {"O": 0.95, "Si": 0.0, "Hf": 0.05, "P": 0.0, "Dy": 0.0}, "lowest_empty_state_shares": {"O": 0.4, "Si": 0.0, "Hf": 0.6, "P": 0.0, "Dy": 0.0}, "threshold_shift_V": 0.616, "largest_force_left_eV_per_angstrom": 0.113, "dopants": {"Dy": {"effective_coordination_number": 5.48, "oxygen_bond_angstrom": 2.285, "share_of_its_oxygens_on_Si": 0.21, "share_of_its_oxygens_on_Hf": 0.47}, "P": {"effective_coordination_number": 3.95, "oxygen_bond_angstrom": 1.537, "share_of_its_oxygens_on_Si": 0.2, "share_of_its_oxygens_on_Hf": 0.33}}, "Si_O_Si_bridges": 44, "oxygens_on_one_Si": 8, "O_O_bonds": 0}, "structure_from_the_learned_potentials": {"cell_angstrom": [10.5, 10.5, 30.0], "elements": "O O Si Si O O O O O Si O O O Si Si Si O O Si O Si O O Si O Si O Si O O O O O O O Si Si O Si O Si Si Si O O O Si Si O Si O O O O Si O O Si O O O O O O Si O O O O O Si O Hf O O O O Hf Hf Hf O O O O O Hf O Hf O Hf O O O O Hf Hf O O Hf O O O Hf Hf Hf O O O O Hf O O Hf O O Hf Hf O O O O O O O O Hf O Hf O O O O Hf O O O Hf Hf O Hf O O Hf O P Dy P Dy Dy O O O O O P O O O O O Dy O O O O O P O", "tags": "010111000101001111101011001110110110000000100001010000011011101101010011221212221111212121112222121211121222112221121122122111121112122122211212111111111111111111111111", "positions_angstrom": [[4.548, 9.423, 6.359], [9.85, 3.405, 9.463], [1.286, 8.733, 8.968], [0.59, 2.422, 9.91], [2.683, 7.368, 16.996], [3.63, 1.616, 11.038], [8.358, 1.677, 8.529], [8.595, 7.397, 7.822], [8.01, 4.345, 7.634], [4.271, 6.538, 10.328], [7.079, 8.586, 5.869], [0.36, 1.301, 11.078], [4.397, 6.359, 8.746], [4.321, 5.8, 7.249], [5.544, 8.442, 12.114], [4.989, 10.025, 14.456], [8.896, 8.558, 10.036], [7.776, 4.551, 11.67], [9.032, 5.603, 11.418], [0.946, 1.65, 8.511], [9.389, 7.294, 9.174], [2.76, 8.645, 8.28], [5.909, 1.174, 9.738], [6.128, 4.539, 11.427], [8.089, 6.135, 5.643], [7.242, 4.876, 6.29], [7.034, 8.958, 11.745], [4.579, 2.119, 9.873], [4.87, 9.722, 12.871], [6.336, 0.711, 5.387], [4.471, 8.048, 10.941], [2.822, 5.894, 10.823], [6.229, 2.314, 7.426], [5.752, 7.237, 13.178], [2.365, 4.616, 12.936], [0.662, 1.818, 6.9], [0.393, 9.435, 6.293], [3.767, 2.085, 8.361], [6.037, 2.273, 5.829], [2.039, 2.406, 6.324], [8.977, 3.139, 8.098], [6.831, 1.205, 8.427], [0.601, 10.267, 11.667], [0.237, 0.528, 5.994], [6.647, 10.227, 7.806], [4.456, 2.57, 5.688], [3.451, 2.866, 6.943], [8.59, 8.544, 11.617], [1.895, 8.942, 5.851], [1.692, 4.86, 11.449], [9.952, 2.892, 6.815], [6.951, 3.549, 5.317], [3.434, 4.455, 7.226], [9.718, 8.455, 5.7], [8.378, 7.651, 6.235], [5.362, 3.492, 10.442], [1.667, 3.508, 10.536], [3.227, 8.516, 6.706], [9.688, 9.599, 12.198], [0.116, 5.235, 11.722], [1.6, 10.314, 12.949], [3.613, 6.975, 6.379], [6.694, 6.71, 16.951], [5.718, 5.952, 10.785], [6.135, 9.835, 6.308], [8.921, 5.919, 9.846], [0.512, 7.299, 9.144], [8.787, 7.024, 12.211], [0.296, 9.447, 7.906], [5.799, 5.492, 6.683], [5.508, 5.843, 13.956], [1.282, 9.444, 10.42], [1.448, 0.143, 23.153], [5.283, 8.898, 22.674], [9.182, 7.261, 20.786], [0.08, 0.147, 24.626], [1.219, 7.148, 21.007], [9.285, 1.893, 24.253], [1.447, 7.143, 23.152], [9.285, 8.892, 24.256], [4.325, 6.152, 14.994], [9.138, 10.47, 20.811], [4.359, 0.99, 14.67], [6.494, 5.457, 19.195], [5.328, 7.146, 24.632], [7.765, 7.037, 19.355], [8.14, 0.143, 24.682], [5.055, 5.471, 20.549], [2.56, 1.893, 22.869], [10.494, 5.517, 20.549], [3.889, 3.801, 20.595], [5.995, 2.458, 18.655], [0.08, 7.146, 24.627], [8.14, 3.644, 24.68], [4.032, 8.892, 24.257], [6.696, 7.144, 23.158], [4.082, 6.054, 18.519], [0.032, 5.399, 22.669], [2.082, 0.131, 18.831], [7.808, 1.894, 22.87], [1.279, 0.046, 20.959], [6.363, 8.475, 18.946], [7.544, 3.745, 18.946], [1.447, 3.644, 23.152], [5.226, 8.828, 20.538], [8.139, 7.142, 24.683], [5.328, 0.145, 24.631], [7.809, 5.394, 22.869], [3.506, 3.533, 14.898], [5.211, 2.03, 20.465], [7.81, 8.893, 22.87], [5.328, 3.645, 24.632], [4.032, 5.393, 24.258], [1.498, 5.386, 19.128], [0.919, 3.661, 21.014], [4.033, 1.892, 24.259], [10.235, 1.605, 20.601], [6.49, 7.156, 21.058], [0.033, 8.898, 22.67], [5.282, 5.398, 22.675], [3.911, 7.147, 20.829], [0.08, 3.645, 24.625], [2.887, 3.644, 24.68], [4.159, 8.931, 15.281], [1.302, 2.728, 14.086], [2.327, 3.446, 19.378], [6.463, 3.654, 20.989], [6.697, 0.142, 23.159], [5.944, 0.188, 20.934], [9.017, 5.309, 19.236], [8.846, 2.672, 19.84], [2.888, 0.143, 24.681], [2.532, 7.23, 19.295], [0.032, 1.898, 22.668], [2.561, 8.894, 22.866], [3.751, 9.09, 19.121], [9.284, 5.393, 24.254], [6.696, 3.644, 23.158], [5.281, 1.899, 22.674], [3.375, 5.37, 16.592], [3.556, 1.496, 19.411], [2.887, 7.143, 24.679], [10.318, 8.939, 20.55], [2.56, 5.394, 22.868], [6.869, 0.296, 16.271], [4.626, 2.184, 16.726], [6.713, 5.269, 16.399], [1.939, 9.019, 15.697], [2.941, 1.516, 13.019], [6.85, 5.422, 14.848], [6.602, 9.973, 14.942], [10.29, 9.027, 16.279], [8.168, 10.19, 16.87], [5.653, 10.464, 17.152], [9.525, 9.567, 17.464], [6.907, 1.766, 16.036], [1.077, 1.944, 19.074], [5.387, 4.492, 16.669], [7.828, 4.416, 16.969], [10.234, 0.152, 18.234], [4.952, 8.22, 17.268], [5.417, 4.591, 12.906], [9.084, 8.467, 18.459], [1.64, 5.052, 15.357], [3.049, 3.577, 17.528], [1.21, 8.743, 19.0], [2.115, 3.971, 14.383], [2.505, 0.121, 16.92]]}, "structure_after_r2SCAN": {"cell_angstrom": [10.5, 10.5, 30.0], "elements": "O O Si Si O O O O O Si O O O Si Si Si O O Si O Si O O Si O Si O Si O O O O O O O Si Si O Si O Si Si Si O O O Si Si O Si O O O O Si O O Si O O O O O O Si O O O O O Si O Hf O O O O Hf Hf Hf O O O O O Hf O Hf O Hf O O O O Hf Hf O O Hf O O O Hf Hf Hf O O O O Hf O O Hf O O Hf Hf O O O O O O O O Hf O Hf O O O O Hf O O O Hf Hf O Hf O O Hf O P Dy P Dy Dy O O O O O P O O O O O Dy O O O O O P O", "tags": "010111000101001111101011001110110110000000100001010000011011101101010011221212221111212121112222121211121222112221121122122111121112122122211212111111111111111111111111", "positions_angstrom": [[4.548, 9.423, 6.359], [9.836, 3.398, 9.466], [1.286, 8.733, 8.968], [0.576, 2.415, 9.906], [2.367, 7.326, 16.825], [3.612, 1.655, 11.033], [8.358, 1.677, 8.529], [8.595, 7.397, 7.822], [8.01, 4.345, 7.634], [4.232, 6.54, 10.309], [7.079, 8.586, 5.869], [0.362, 1.291, 11.077], [4.397, 6.359, 8.746], [4.321, 5.8, 7.249], [5.449, 8.448, 12.06], [4.729, 9.981, 14.35], [8.866, 8.552, 10.028], [7.716, 4.553, 11.659], [8.967, 5.606, 11.404], [0.946, 1.65, 8.511], [9.383, 7.292, 9.176], [2.76, 8.645, 8.28], [5.904, 1.169, 9.735], [6.075, 4.539, 11.392], [8.089, 6.135, 5.643], [7.242, 4.876, 6.29], [6.956, 8.939, 11.726], [4.574, 2.116, 9.864], [4.733, 9.725, 12.762], [6.336, 0.711, 5.387], [4.408, 8.06, 10.867], [2.772, 5.91, 10.768], [6.229, 2.314, 7.426], [5.589, 7.239, 13.136], [2.266, 4.698, 12.882], [0.662, 1.818, 6.9], [0.393, 9.435, 6.293], [3.767, 2.085, 8.361], [6.037, 2.273, 5.829], [2.039, 2.406, 6.324], [8.977, 3.139, 8.098], [6.831, 1.205, 8.427], [0.536, 10.245, 11.662], [0.237, 0.528, 5.994], [6.647, 10.227, 7.806], [4.456, 2.57, 5.688], [3.451, 2.866, 6.943], [8.515, 8.542, 11.598], [1.895, 8.942, 5.851], [1.628, 4.892, 11.386], [9.952, 2.892, 6.815], [6.951, 3.549, 5.317], [3.434, 4.455, 7.226], [9.718, 8.455, 5.7], [8.378, 7.651, 6.235], [5.367, 3.506, 10.36], [1.637, 3.512, 10.522], [3.227, 8.516, 6.706], [9.607, 9.608, 12.175], [0.054, 5.254, 11.676], [1.499, 10.274, 12.974], [3.613, 6.975, 6.379], [6.377, 6.632, 16.894], [5.682, 5.97, 10.781], [6.135, 9.835, 6.308], [8.878, 5.924, 9.832], [0.512, 7.299, 9.144], [8.724, 7.028, 12.196], [0.296, 9.447, 7.906], [5.799, 5.492, 6.683], [5.304, 5.828, 13.869], [1.248, 9.431, 10.427], [1.028, 0.065, 22.999], [4.862, 8.819, 22.52], [8.796, 7.189, 20.633], [-0.341, 0.069, 24.472], [0.828, 7.06, 20.849], [8.865, 1.814, 24.099], [1.027, 7.065, 22.998], [8.865, 8.813, 24.102], [4.077, 6.088, 14.872], [8.766, 10.405, 20.608], [4.117, 0.946, 14.593], [6.137, 5.367, 19.074], [4.908, 7.068, 24.478], [7.394, 6.969, 19.196], [7.719, 0.064, 24.527], [4.674, 5.404, 20.4], [2.139, 1.815, 22.715], [10.12, 5.426, 20.386], [3.52, 3.723, 20.433], [5.667, 2.37, 18.533], [-0.34, 7.068, 24.472], [7.719, 3.565, 24.526], [3.612, 8.813, 24.103], [6.276, 7.065, 23.004], [3.755, 6.021, 18.373], [-0.388, 5.321, 22.514], [1.71, 0.046, 18.655], [7.387, 1.815, 22.716], [0.901, -0.036, 20.802], [6.001, 8.414, 18.814], [7.194, 3.676, 18.858], [1.027, 3.565, 22.998], [4.843, 8.751, 20.383], [7.719, 7.064, 24.528], [4.908, 0.067, 24.476], [7.388, 5.316, 22.715], [3.197, 3.395, 14.765], [4.827, 1.953, 20.307], [7.39, 8.814, 22.716], [4.908, 3.567, 24.478], [3.611, 5.314, 24.104], [1.137, 5.31, 18.969], [0.585, 3.592, 20.867], [3.612, 1.814, 24.105], [9.881, 1.527, 20.451], [6.096, 7.074, 20.905], [-0.387, 8.819, 22.515], [4.861, 5.32, 22.52], [3.516, 7.073, 20.682], [-0.341, 3.566, 24.47], [2.467, 3.566, 24.526], [3.864, 8.876, 15.118], [1.007, 2.795, 13.788], [1.963, 3.368, 19.213], [6.073, 3.575, 20.847], [6.277, 0.064, 23.004], [5.541, 0.11, 20.79], [8.658, 5.264, 19.066], [8.526, 2.723, 19.844], [2.467, 0.064, 24.526], [2.156, 7.153, 19.142], [-0.388, 1.82, 22.513], [2.141, 8.815, 22.712], [3.384, 9.023, 18.963], [8.864, 5.315, 24.1], [6.276, 3.565, 23.004], [4.861, 1.82, 22.52], [3.088, 5.315, 16.469], [3.205, 1.43, 19.196], [2.466, 7.065, 24.525], [9.934, 8.857, 20.392], [2.14, 5.315, 22.714], [6.561, 0.234, 16.186], [4.318, 2.104, 16.652], [6.414, 5.197, 16.318], [1.632, 8.962, 15.467], [2.768, 1.56, 12.966], [6.619, 5.401, 14.787], [6.326, 9.916, 14.855], [9.978, 8.946, 16.112], [7.864, 10.127, 16.76], [5.335, 10.382, 17.042], [9.217, 9.47, 17.302], [6.595, 1.704, 15.969], [0.72, 1.869, 18.923], [5.082, 4.417, 16.542], [7.512, 4.326, 16.881], [9.931, 0.06, 18.066], [4.595, 8.158, 17.13], [5.274, 4.568, 12.823], [8.749, 8.379, 18.29], [1.37, 4.997, 15.232], [2.739, 3.538, 17.391], [0.848, 8.656, 18.858], [1.86, 3.957, 14.231], [2.154, 0.023, 16.754]]}, "notes_on_the_results": {"known_limit": "Where our DFT code holds a lanthanide's 4f shell in the core, it uses pslibrary's PAW files with an added f projector. That projector was set by agreement with VASP, so a repeat in VASP isn't wholly independent. "}, "run_times": ["melt and quench of 2 cells with the learned potential PET-MAD, 64 runs (168 atoms): 2,572 to 6,268 s each on 4 vCPUs (AMD EPYC, Intel Xeon).", "r²SCAN relaxation in our DFT code, 128 runs (168 atoms): 143 to 1,090 s each on 16 vCPUs (AMD EPYC, Intel Xeon).", "HSE06 single point in our DFT code, 4 runs (168 atoms): 658 to 1,428 s each on 16 vCPUs (AMD EPYC, Intel Xeon)."]}